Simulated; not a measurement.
{"formula": "LaAg(SO4)2", "space_group": "P-3m1", "property": "phonon spectrum", "method": {"name": "harmonic phonons by finite displacements in r²SCAN", "program": "Our DFT code for the forces and phonopy 4.13 for the interpolation, with our own scripts for the force constants and sums", "known_error": "In our tests of r²SCAN, 11 of 136 crystals with a measured structure had an imaginary mode, and in 7 crystals whose lowest mode was at 20i to 73i cm⁻¹, VASP's lay within 9 cm⁻¹ of it."}, "notes": ["The force constants are from frozen waves at 4 distinct wavevectors, on a superlattice that is at least 10 Å across.", "The LO–TO splitting is from Born charges and ε∞ found by perturbation theory in our DFT code with r²SCAN.", "The optical frequencies at Γ are without the shift of the longitudinal modes.", "The zone's boundary is listed only where a wave doubles the cell.", "The dispersion's lines are in the reciprocal axes of the conventional cell, and run from Γ up to the wave that doubles the primitive cell. A point with * is interpolated, which is least sure for the lowest branches, and can make a real mode imaginary. At ζ = 0 the longitudinal modes have their shift for that direction.", "A negative frequency is an imaginary one.", "The remaining notes are on the crystal's structure and ground state.", "r²SCAN puts Cu's and Ag's filled d levels too high, so such a compound's gap is typically 0.8 to 1.5 eV too narrow, and can close."], "caution": "Some of these results are doubtful; see the notes after them.", "structure": {"cell": {"a": 5.2, "c": 7.7}, "sites": [["Ag", "1a", 0, 0, 0], ["La", "1b", 0, 0, 0.5], ["S", "2d", "1/3", "2/3", 0.3055], ["O", "2d", "1/3", "2/3", 0.4998], ["O", "6i", 0.1777, 0.8223, 0.2456]], "relaxed_in": "r²SCAN", "starting_structure": "a calculated one from the Alexandria database"}, "values": {"has_imaginary_modes": true, "most_imaginary_frequency_cm-1": -66, "most_imaginary_at": "A", "highest_frequency_cm-1": 1219, "optical_frequencies_at_gamma_cm-1": [-63, -63, 56, 56, 61, 63, 140, 140, 146, 174, 174, 185, 185, 203, 203, 447, 447, 453, 453, 592, 592, 599, 599, 636, 652, 989, 991, 1088, 1108, 1108, 1110, 1110, 1111], "highest_longitudinal_frequency_at_gamma_cm-1": 1214, "frequencies_at_zone_boundary_cm-1": {"A": [-66, -66, 23, 23, 35, 35, 62, 63, 86, 114, 141, 141, 171, 171, 191, 191, 213, 238, 447, 447, 452, 452, 592, 592, 600, 600, 652, 653, 988, 993, 1103, 1103, 1111, 1115, 1115, 1131], "M": [-48, 11, 38, 42, 56, 91, 110, 115, 119, 137, 156, 167, 170, 185, 188, 188, 214, 229, 444, 445, 445, 476, 589, 600, 603, 614, 636, 636, 982, 983, 1080, 1081, 1108, 1113, 1150, 1219], "L": [-48, 11, 51, 63, 71, 91, 101, 109, 122, 148, 151, 165, 167, 178, 183, 187, 215, 229, 444, 445, 447, 476, 590, 600, 601, 612, 635, 638, 982, 983, 1079, 1083, 1104, 1116, 1180, 1182]}, "dispersion_cm-1": {"(ζ, 0, 0)": {"ζ = 0": [-63, -38, 0, 0, 0, 56, 61, 63, 102, 140, 140, 146, 174, 185, 185, 203, 203, 229, 447, 452, 453, 453, 592, 599, 599, 608, 636, 653, 989, 991, 1088, 1108, 1108, 1110, 1111, 1214], "ζ = 1/4*": [-53, 15, 18, 41, 54, 69, 92, 97, 106, 134, 152, 171, 174, 179, 186, 192, 198, 228, 445, 449, 450, 465, 589, 601, 602, 610, 635, 646, 985, 987, 1077, 1099, 1107, 1113, 1134, 1217], "ζ = 1/2": [-48, 11, 38, 42, 56, 91, 110, 115, 119, 137, 156, 167, 170, 185, 188, 188, 214, 229, 444, 445, 445, 476, 589, 600, 603, 614, 636, 636, 982, 983, 1080, 1081, 1108, 1113, 1150, 1219]}, "(ζ, ζ, 0)": {"ζ = 0": [-63, -38, 0, 0, 0, 56, 61, 63, 102, 140, 140, 146, 174, 185, 185, 203, 203, 229, 447, 452, 453, 453, 592, 599, 599, 608, 636, 653, 989, 991, 1088, 1108, 1108, 1110, 1111, 1214], "ζ = 1/3*": [-25, -25, 33, 68, 68, 97, 124, 124, 139, 142, 142, 164, 164, 175, 201, 202, 202, 212, 439, 448, 448, 476, 584, 603, 610, 610, 635, 635, 981, 981, 1078, 1078, 1125, 1125, 1139, 1208], "ζ = 1/2": [-48, 11, 38, 42, 56, 91, 110, 115, 119, 137, 156, 167, 170, 185, 188, 188, 214, 229, 444, 445, 445, 476, 589, 600, 603, 614, 636, 636, 982, 983, 1080, 1081, 1108, 1113, 1150, 1219]}, "(0, 0, ζ)": {"ζ = 0": [-63, -63, 0, 0, 0, 56, 56, 61, 63, 140, 140, 157, 174, 174, 185, 185, 203, 238, 447, 447, 453, 453, 592, 592, 599, 599, 653, 653, 989, 993, 1108, 1108, 1110, 1110, 1111, 1131], "ζ = 1/4*": [-64, -64, 13, 13, 47, 47, 51, 62, 63, 141, 141, 141, 172, 172, 188, 188, 209, 238, 447, 447, 453, 453, 592, 592, 599, 599, 652, 653, 988, 993, 1105, 1105, 1111, 1113, 1113, 1131], "ζ = 1/2": [-66, -66, 23, 23, 35, 35, 62, 63, 86, 114, 141, 141, 171, 171, 191, 191, 213, 238, 447, 447, 452, 452, 592, 592, 600, 600, 652, 653, 988, 993, 1103, 1103, 1111, 1115, 1115, 1131]}}, "density_of_states": {"bin_width_cm-1": 100, "percent_of_modes": [16, 26, 5, 0, 11, 5, 12, 0, 0, 6, 5, 10, 1], "percent_imaginary": 3.2}, "mean_frequency_cm-1": null, "zero_point_energy_meV_per_atom": null, "vibrational_entropy_J_per_K_mol_atoms": null, "isochoric_heat_capacity_J_per_K_mol_atoms": null}, "ground_state": {"method": "r²SCAN", "program": "our DFT code", "energy_above_hull_meV_per_atom": 45, "magnetic_order": "none"}, "notes_on_the_results": {"notes": ["There are imaginary modes at 4 of the 4 wavevectors that were calculated. The lowest calculated mode is 66i cm⁻¹ at A. It has 54% of its kinetic energy on O and 43% on La, and moves the atoms mostly perpendicular to c. O moves furthest. So the crystal would distort at 0 K, unless zero-point motion prevents it. Heat can make such a structure stable, which harmonic phonons can't show.", "The sums over the modes don't count as values, since they need every mode to be real. With every imaginary mode, which is 3.2% of all, taken as a real one of the same size, the sums over the zone give a mean frequency of 456 cm⁻¹, a zero-point energy of 84.8 meV per atom, and at 298 K an entropy of 23.9 and a heat capacity of 16.8 J/(K·mol of atoms). The lowest gap in the spectrum runs from 238 to 439 cm⁻¹.", "The remaining notes are on the crystal's structure and ground state.", "The crystal lies 45 meV per atom above another structure of this formula, one built by analogy with a form of NaLaS₂O₈, in space group P-1."]}, "run_times": {"this_property": ["Our DFT code, r²SCAN single point, 13 runs (12 atoms, 72 k-points): 9 to 22 s each on 4 vCPUs, summing to 3.2 min.", "Our DFT code, r²SCAN single point, 29 runs (24 atoms, 36 k-points): 5 to 19 s each on 16 vCPUs, summing to 4.3 min.", "Our DFT code, r²SCAN DFPT permittivity and Born charges with their ground state (12 atoms, 75 k-points, further k-points of its own for the field's response): 7 s on 16 vCPUs (AMD EPYC).", "phonopy, phonon spectrum and thermal properties from given force constants (12 atoms): 7 s on 4 vCPUs (Intel Xeon).", "phonopy, phonon density of states from given force constants (12 atoms): 3 s on 4 vCPUs (Intel Xeon).", "phonopy, phonon dispersion from given force constants (12 atoms): 1 s on 4 vCPUs (Intel Xeon).", "Together these used 85 vCPU-minutes."]}}